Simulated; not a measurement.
{"formula": "Rb7EuFe6O2(PO4)8", "space_group": "P-1", "property": "magnetic ground state among collinear orders", "method": {"name": "r²SCAN+U (U = 2.5 eV on Fe)", "program": "dft", "known_error": "On oxides and halides with a U in our tests, it told rightly whether a magnet has a net moment or is an antiferromagnet in 158 of 184, missed measured ordered moments by 0.3 μB on average, and gave an order to 10 of 11 that really have none. Its competing phases and elements may have used any of our builds. Put on one zero, their energies agreed within 0.13 meV per atom in nine of ten, but about one magnetic run in fifty ended in another state."}, "notes": ["The moments are spins alone, and a site's is that within a sphere whose radius is about 0.4 of its atom's shortest bond.", "A label such as Fe1 counts that element's sites, in the structure's order.", "r²SCAN puts Eu's filled 4f levels too high, which narrows the gap of a compound of divalent Eu or closes it, and its volume can be 5% too small. It also binds trivalent Eu too weakly, by about 0.6 eV for each Eu atom beyond its usual error, in our test against measurement.", "Beside the open 4f shell of trivalent Ce, Eu or Yb, the gap in r²SCAN+U usually opens at the 4f levels, and was 4 to 8 times too narrow in our tests on five oxides."], "caution": "Some of these results are doubtful; see the notes after them.", "structure": {"cell": {"a": 9.324, "b": 9.93, "c": 10.029, "alpha": 92.02, "beta": 93.95, "gamma": 116.08}, "sites": [["Rb", "1a", 0, 0, 0], ["Rb", "2i", 0.126, 0.975, 0.3754], ["Rb", "2i", 0.1823, 0.4398, 0.9064], ["Rb", "2i", 0.4257, 0.791, 0.6587], ["Eu", "1g", 0, 0.5, 0.5], ["Fe", "2i", 0.3353, 0.0933, 0.7551], ["Fe", "2i", 0.3418, 0.4222, 0.2774], ["Fe", "2i", 0.3452, 0.8937, 0.0337], ["P", "2i", 0.0589, 0.7573, 0.783], ["P", "2i", 0.2902, 0.3307, 0.5704], ["P", "2i", 0.3045, 0.7338, 0.3075], ["P", "2i", 0.4107, 0.2321, 0.0387], ["O", "2i", 0.08, 0.6288, 0.712], ["O", "2i", 0.1166, 0.2704, 0.218], ["O", "2i", 0.1265, 0.7828, 0.9316], ["O", "2i", 0.1471, 0.9032, 0.7092], ["O", "2i", 0.165, 0.3914, 0.5547], ["O", "2i", 0.2075, 0.7141, 0.4287], ["O", "2i", 0.2155, 0.1751, 0.6283], ["O", "2i", 0.2424, 0.8053, 0.199], ["O", "2i", 0.2834, 0.5801, 0.2497], ["O", "2i", 0.3175, 0.2189, 0.9004], ["O", "2i", 0.3215, 0.086, 0.1085], ["O", "2i", 0.339, 0.3058, 0.4297], ["O", "2i", 0.4122, 0.3672, 0.1195], ["O", "2i", 0.413, 0.7332, 0.9724], ["O", "2i", 0.4335, 0.4407, 0.6632], ["O", "2i", 0.432, 0.0071, 0.8765], ["O", "2i", 0.4834, 0.8379, 0.3551]], "relaxed_in": "r²SCAN+U (U = 2.5 eV on Fe)", "starting_structure": "a calculated one from the Materials Project"}, "values": {"magnetic_order": "ferrimagnetic", "kind_of_order_is_decided_in_this_method": false, "net_moment_μB_per_formula_unit": 16.0, "magnetisation_T": 0.22, "site_moments_μB": {"Eu": 5.95, "Fe1": 3.88, "Fe2": 3.93, "Fe3": -3.99, "O2": 0.07, "O3": -0.06, "O4": 0.09, "O7": 0.06, "O8": -0.05, "O9": 0.1, "O10": 0.1, "O11": -0.05, "O12": 0.09, "O13": 0.09, "O14": -0.06, "O15": 0.08, "O16": -0.07, "O17": 0.08}, "list_of_orders": [{"order": "spins opposed in none of the Fe3–Fe3 pairs at 2.89 Å, all of the Fe1–Fe3 pairs at 3.51 Å, none of the Fe1–Fe2 pairs at 4.44 Å, all of the Fe2–Fe2 pairs at 4.98 Å and none of the Eu–Fe2 pairs at 4.34 Å", "energy_meV_per_magnetic_atom": -52}, {"order": "spins opposed in none of the Fe3–Fe3 pairs at 2.89 Å, all of the Fe1–Fe3 pairs at 3.51 Å, none of the Fe1–Fe2 pairs at 4.44 Å, all of the Fe2–Fe2 pairs at 4.98 Å and all of the Eu–Fe2 pairs at 4.34 Å", "energy_meV_per_magnetic_atom": -52}, {"order": "spins opposed in none of the Fe3–Fe3 pairs at 2.89 Å, all of the Fe1–Fe3 pairs at 3.51 Å, all of the Fe1–Fe2 pairs at 4.44 Å, none of the Fe2–Fe2 pairs at 4.98 Å and none of the Eu–Fe2 pairs at 4.34 Å", "energy_meV_per_magnetic_atom": -52}, {"order": "the ground state's order (spins opposed in none of the Fe3–Fe3 pairs at 2.89 Å, all of the Fe1–Fe3 pairs at 3.51 Å, none of the Fe1–Fe2 pairs at 4.44 Å, none of the Fe2–Fe2 pairs at 4.98 Å and none of the Eu–Fe2 pairs at 4.34 Å)", "energy_meV_per_magnetic_atom": -52}, {"order": "spins opposed in all of the Fe3–Fe3 pairs at 2.89 Å, none of the Fe1–Fe3 pairs at 3.51 Å, all of the Fe1–Fe2 pairs at 4.44 Å, none of the Fe2–Fe2 pairs at 4.98 Å and all of the Eu–Fe2 pairs at 4.34 Å", "energy_meV_per_magnetic_atom": -30}, {"order": "parallel spins", "energy_meV_per_magnetic_atom": 0}, {"order": "Eu opposed to Fe (spins opposed in none of the Fe3–Fe3 pairs at 2.89 Å, none of the Fe1–Fe3 pairs at 3.51 Å, none of the Fe1–Fe2 pairs at 4.44 Å, none of the Fe2–Fe2 pairs at 4.98 Å and all of the Eu–Fe2 pairs at 4.34 Å)", "energy_meV_per_magnetic_atom": 2.1}]}, "ground_state": {"method": "r²SCAN+U", "program": "dft", "energy_above_hull_meV_per_atom": 0}, "notes_on_the_results": {"notes": ["By their coarse meshes of k-points, the list's energies can be several meV off.", "Its Eu has a moment of about 6 μB, which marks it as trivalent, or nearly so. The real trivalent ion has no moment in its ground state, since its orbital moment, which is left out here, cancels its spin. r²SCAN+U also puts its one empty majority-spin 4f level at or just above the Fermi level, which closes any real gap or makes it far too narrow.", "The magnetic order is undecided, since the lowest states are too close to rank with confidence. One of them has opposed spins and no net moment, and the values are for another. Fe spins are parallel out to 2.87 Å, and opposed in all of the Fe1–Fe3 pairs at 3.49 Å and in all at 3.50 Å.", "No state is clearly lower than this one, of those found from 51 collinear starts. The list's distances and energies, per Eu or Fe atom, are from rougher runs with fewer k-points, on the structure relaxed from parallel spins. With the two compared states relaxed and with the full k-points, this state lies 55 meV per Eu or Fe atom below parallel spins. The list leaves out further states, from −52 up.", "The electrons with a U may settle in several states, and this is the lowest that a search found in this cell."]}}